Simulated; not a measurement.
{"formula": "Ba3InIr2O9", "space_group": "P6_3/mmc", "property": "magnetic ground state among collinear orders", "method": {"name": "r²SCAN", "program": "dft", "known_error": "On oxides and halides that come out as metals without a U in our tests, it told rightly whether a magnet has a net moment or is an antiferromagnet in 25 of 44, and gave moments to 32 of 38 that have no magnetic order. Its competing phases and elements may have used any of our builds. Put on one zero, their energies agreed within 0.13 meV per atom in nine of ten, but about one magnetic run in fifty ended in another state."}, "notes": ["The moments are spins alone, and a site's is that within a sphere whose radius is about 0.4 of its atom's shortest bond.", "A label such as O1 counts that element's sites, in the structure's order.", "The values with spin–orbit coupling rest on a further run, with no atom moved and the spins started along c. All the others leave it out.", "Without a U, r²SCAN can turn an insulating oxide or halide with moments into a metal.", "r²SCAN can give a metal moments that are too large, or that the real one lacks, and can choose the wrong order."], "caution": "Some of these results are doubtful; see the notes after them.", "values": {"magnetic_order": "antiferromagnetic", "kind_of_order_is_decided_in_this_method": false, "net_moment_μB_per_formula_unit": 0.0, "site_moments_μB": {"Ir": [0.16, -0.16], "O1": [0.07, -0.07]}, "with_spin_orbit": {"sizes_of_spin_moments_μB": {"Ir": 0.12}}, "without_it_on_the_same_k_points": {"sizes_of_spin_moments_μB": {"Ir": 0.16}}, "list_of_orders": [{"order": "the ground state's order (spins opposed in all of the Ir–Ir pairs at 5.78 Å and none at 5.83 Å)", "energy_meV_per_magnetic_atom": -2.8}, {"order": "parallel spins", "energy_meV_per_magnetic_atom": 0}, {"order": "no moments", "energy_meV_per_magnetic_atom": 5.0}]}, "structure": {"cell": {"a": 5.827, "c": 14.366}, "sites": [["Ba", "2b", 0, 0, 0.25], ["Ba", "4f", "1/3", "2/3", 0.0876], ["In", "2a", 0, 0, 0], ["Ir", "4f", "1/3", "2/3", 0.6637], ["O", "6h", 0.5088, 0.0176, 0.25], ["O", "12k", 0.1736, 0.3472, 0.5845]], "relaxed_in": "r²SCAN", "starting_structure": "a calculated one from the Materials Project"}, "ground_state": {"method": "r²SCAN", "program": "dft", "energy_above_hull_meV_per_atom": 0}, "notes_on_the_results": {"notes": ["By their coarse meshes of k-points, the list's energies can be several meV off.", "The magnetic order is undecided, since the lowest states are too close to rank with confidence. One of them has a net moment of 0.9 μB per formula unit, and the values are for another. Spins are parallel out to 2.48 Å, and opposed in all of the Ir–Ir pairs at 5.78 Å and in none at 5.83 Å. The spins form alternating (100) layers, 1.7 to 3.4 Å apart.", "This is the lowest state found from 14 collinear starts. The list's distances and energies, per Ir, are from rougher runs with fewer k-points, on the structure relaxed from parallel spins. With the full k-points, and relaxed only where that promised a gain, this state lies 2.9 meV per Ir below parallel spins. Relaxing this order promised next to no gain, so its structure is the one to which the parallel start relaxed."]}}